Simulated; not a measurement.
{"formula": "Sr2RuNbO6", "space_group": "I4/m", "property": "dielectric response", "method": {"name": "PBEsol+U (U = 3.5 eV on Ru) perturbation theory, at 0 K", "program": "dft", "known_error": "In our tests of PBEsol on magnetic insulators, nearly all with a U, the electronic permittivity was typically 17% above the measured one (17 crystals, whose mean errors ran from 5 to 40%), and the static one typically 15% off, mostly too high, and at worst by about 43% (19, many measured at room temperature), but no tested crystal had a moment on a 4d or 5d metal."}, "notes": ["HSE06, or a U, can also open a gap in a crystal that is really a metal, and an insulator's response then doesn't apply to it.", "The remaining notes are on the crystal's structure and ground state.", "Without a U, r²SCAN can turn an insulating oxide or halide with moments into a metal.", "r²SCAN can give a metal moments that are too large, or that the real one lacks, and can choose the wrong order."], "caution": "Some of these results are doubtful; see the notes after them.", "structure": {"cell": {"a": 5.59, "c": 8.038}, "sites": [["Sr", "4d", 0, 0.5, 0.25], ["Ru", "2a", 0, 0, 0], ["Nb", "2b", 0, 0, 0.5], ["O", "4e", 0, 0, 0.2535], ["O", "8h", 0.2185, 0.2851, 0]], "relaxed_in": "r²SCAN", "starting_structure": "a calculated one, made by putting other elements into a structure from the Materials Project or the Crystallography Open Database and relaxing it with the learned potential PET-OMat"}, "values": {"static_permittivity": null, "electronic_permittivity": null, "ionic_permittivity": null, "refractive_index": null, "principal_refractive_indices": null, "birefringence": null, "reflectance_below_the_gap": null, "electronic_polarisability_Å3_per_formula_unit": null, "static_permittivity_tensor": null, "electronic_permittivity_tensor": null, "born_charges_e": null, "infrared_active_frequencies_cm-1": null, "permittivity_that_each_adds": null, "other_optical_frequencies_cm-1": null, "highest_polar_longitudinal_frequency_cm-1": null}, "ground_state": {"method": "r²SCAN", "program": "dft", "energy_above_hull_meV_per_atom": 7, "magnetic_order": "ferromagnetic"}, "notes_on_the_results": {"notes": ["Those differ slightly, which adds to the error of any difference between the runs, and can by itself fail a check.", "No permittivity is given. In r²SCAN the gap is under 0.3 eV, so the crystal was relaxed again in PBEsol+U, with a U of 3.5 eV on Ru. These results are for that crystal, and the structure that is given is the one from which it began. The new cell is 1.1% smaller, with the space group C2/m. Any axes, sites and symmetries in these results are that group's. In PBEsol+U the crystal has no gap, so it screens a steady field completely.", "The crystal has no gap in r²SCAN, and a separate run found one of 0.18 eV in HSE06. That gap is from a start with the d or f orbitals filled another way, which ends 2 meV per atom below the usual start, with no atom moved. A run from such a start needn't keep the magnetic order.", "The remaining notes are on the crystal's structure and ground state.", "The Ru ions lie on a symmetry axis and, by a rough count from the net moment, may have their d level partly filled. Uniform strains that split it led to no clearly lower state, but no run started from a Jahn–Teller distortion that alternates from ion to ion. So r²SCAN could have missed a gap that needs such a distortion, or an order of the orbitals or charges.", "The ground state leaves out spin–orbit coupling, which is strong on Ru, and can change or remove the moments, and with them the order and any gap."]}, "run_times": {"this_property": ["PBEsol+U single point, 5 runs (10 atoms, 4×4×4 k-mesh, spin-polarised): 5 to 36 s each on 4 vCPUs, summing to 70 s.", "PBEsol+U search for the lowest filling of the orbitals, 3 runs (10 atoms, 3×3×3 k-mesh, spin-polarised, light settings): 8 to 74 s each on 4 vCPUs (AMD EPYC), summing to 2.1 min.", "PBEsol+U single point, 13 runs (10 atoms, spin-polarised): from 7 s to 14 s (both of those: 4×4×4 k-mesh) on 4 vCPUs, summing to 2.2 min.", "PBEsol+U relaxation, 4 runs (10 atoms, spin-polarised): from 34 s (300 k-points, 8 steps) to 55 s (7×7×7 k-mesh, 11 steps) on 16 vCPUs (AMD EPYC), summing to 2.8 min.", "PBEsol+U single point with band energies, 3 runs (10 atoms, 9×9×9 k-mesh, spin-polarised): from 20 s (bands at 14 k-points) to 39 s (bands at 868 k-points) on 16 vCPUs (AMD EPYC), summing to 86 s.", "Together these used 90 vCPU-minutes."]}}